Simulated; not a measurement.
{"formula": "BaAu2Sn2", "space_group": "P4/nmm", "property": "plasma frequency and Fermi velocity", "method": {"name": "r²SCAN", "program": "The DFT code and BoltzTraP2 26.3.1", "known_error": "In our tests on 28 metals, its plasma frequencies missed the measured ones by 13% in the median and were mostly too high, most of all in the magnets Fe and FeSn, at 1.7 and 2.6 times the measured."}, "notes": ["BoltzTraP2 interpolated the bands from 495 irreducible k-points. The sums over the Fermi surface are at 300 K, without spin–orbit coupling. The plasma frequency is Drude's, unscreened. All electrons are taken to have one mean free path λ, which isn't calculated. Correlations that make electrons heavier are left out."], "caution": "The crystal's structure or ground state is in some doubt; see the notes after the results.", "values": {"plasma_frequency_eV": 4.89, "rms_fermi_velocity_1e5_m_per_s": 7.74, "resistivity_times_mean_free_path_1e-16_ohm_m2": 16.5, "lowest_plasma_frequency_eV": 3.54, "highest_plasma_frequency_eV": 5.44, "resistivity_times_mean_free_path_along_best_axis_1e-16_ohm_m2": 13.2, "resistivity_times_mean_free_path_along_worst_axis_1e-16_ohm_m2": 32.3}, "structure": {"origin_choice": 2, "cell": {"a": 4.844, "c": 11.214}, "sites": [["Ba", "2c", 0.25, 0.25, 0.2421], ["Au", "2a", 0.75, 0.25, 0], ["Au", "2c", 0.25, 0.25, 0.6303], ["Sn", "2b", 0.75, 0.25, 0.5], ["Sn", "2c", 0.25, 0.25, 0.876]], "relaxed_in": "r²SCAN", "starting_structure": "a measured one from the Crystallography Open Database"}, "ground_state": {"method": "r²SCAN", "program": "dft", "energy_above_hull_meV_per_atom": 0, "magnetic_order": "none"}, "notes_on_the_results": {"notes": ["The plasma frequency is 5.44 eV in the ab plane and 3.54 along c, with a root mean square of 4.89.", "The resistivity times λ is 13.2 × 10⁻¹⁶ Ω m² in the ab plane and 32.3 along c, with a harmonic mean of 16.5.", "The remaining notes are on the crystal's structure and ground state.", "Learned potentials relaxed some other structures of this formula and put them higher, and DFT didn't calculate them, so one may still be lower."]}, "run_times": {"this_property": ["r²SCAN single point with band energies (10 atoms, 192 k-points, bands at 40 k-points): 18 s on 4 vCPUs (AMD EPYC).", "r²SCAN single point with band energies, 6 runs (10 atoms, 192 k-points): from 12 s (bands at 90 k-points) to 25 s (bands at 320 k-points) on 16 vCPUs (AMD EPYC), summing to 1.8 min.", "BoltzTraP2, band interpolation and Boltzmann transport, 4 runs (10 atoms, 5 bands): from 5 s (40 irreducible k-points) to 8 s (495 irreducible k-points) on 4 vCPUs (AMD EPYC), summing to 26 s.", "Together these used 31 vCPU-minutes."]}}